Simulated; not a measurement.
{"formula": "SrScB12", "space_group": "P4/mmm", "property": "orbital make-up of the electronic states", "method": {"name": "r²SCAN, with Löwdin's projections of the states", "program": "our DFT code", "known_error": "In our tests on 61 crystals, our DFT code and VASP agreed within 0.05 eV on a centre and 1 point on a share nine times in ten, but another choice of orbitals often changes a share by 10 to 60% of itself, and typically moves a centre by 0.1 eV, or by 0.3 for an early metal's d and 0.7 for a metal's p."}, "notes": ["Our DFT code projects the states on free atoms' orbitals, made orthogonal by Löwdin's method, and our own script averages over energy, so counts and shares are approximate.", "A shell's centre is the mean energy of the middle 80% of its filled states, over all its element's atoms, and its marks are the means around their 10% and 90% points. Its count includes its share of the bonds, so a formally empty shell has one too.", "Energies are from the Fermi level, and states are counted down to −17 eV. A shell may have gaps between its marks, so its centre is a mean and needn't be a level. Weight in a distant band can pull a mark far out, and the centre too.", "Densities of states are of both spins, and are converged to about 5%, except beside narrow peaks and in dips. Those at the Fermi level are averaged over about 0.1 eV, so beside a steep edge they take in its tail.", "The rest of the states lies in shells that aren't named, such as most elements' outer s, or in no orbital, as between the atoms. Most metals' empty p shells aren't projected on, so their neighbours' counts and shares take in part of that weight.", "The empty d shell of Sr is projected on for the shares, and not for the counts.", "The d shells of Sr and Sc are wide enough to take in part of the neighbours' states, so their weight in the filled states and at the Fermi level can be too high."], "structure": {"cell": {"a": 4.119, "c": 8.242}, "sites": [["Sr", "1a", 0, 0, 0], ["Sc", "1b", 0, 0, 0.5], ["B", "2h", 0.5, 0.5, 0.1029], ["B", "2h", 0.5, 0.5, 0.4019], ["B", "8t", 0.2005, 0.5, 0.2546]], "relaxed_in": "r²SCAN", "starting_structure": "a calculated one from the Alexandria database"}, "values": {"filled_shells": {"Sc 3d": {"electrons_per_atom": 1.5, "centre_eV": -2.77, "lower_mark_eV": -7.8, "upper_mark_eV": -0.2}, "B 2p": {"electrons_per_atom": 2.5, "centre_eV": -5.4, "lower_mark_eV": -11.6, "upper_mark_eV": -2.3}}, "states_at_the_fermi_level_per_eV_per_atom": 0.096, "mean_states_per_eV_per_atom_in_ranges_from_the_fermi_level": {"−1.5 to 0 eV": 0.076, "−0.3 to 0 eV": 0.087, "0 to 0.3 eV": 0.11, "0 to 1.5 eV": 0.39}, "shares_at_the_fermi_level_percent": {"Sc 3d": 63, "B 2p": 30, "Sr 4d": 4, "the rest": 2}, "states_at_the_fermi_level_per_eV_per_atom_of_its_element": {"Sr 4d": 0.056, "Sc 3d": 0.85, "B 2p": 0.034}}, "ground_state": {"method": "r²SCAN", "program": "our DFT code", "energy_above_hull_meV_per_atom": 72, "magnetic_order": "none"}, "notes_on_the_results": {"notes": ["Within 1.5 eV of the Fermi level the density of states, per eV and atom and averaged over about 0.1 eV, is highest (1.21) at +1.35 eV. Within 1.5 eV of the Fermi level it is lowest (0.048) at −1.05 eV."]}, "run_times": {"this_property": ["Our DFT code, r²SCAN single point with density of states, 2 runs (14 atoms, 405 k-points, 2,048-point k-mesh for the density of states): 8 s each on 16 vCPUs (AMD EPYC).", "Of these, the runs added for the analysis of the shells (methods run: r²SCAN) used 2.1 vCPU-minutes.", "Of these, the runs added for the analysis of the Fermi level (methods run: r²SCAN) used 2.1 vCPU-minutes.", "A calculation may also rest on runs that weren't added for it."]}}